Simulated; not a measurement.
{"formula": "YO(NO3)", "space_group": "Aem2", "property": "electric field gradients and quadrupole couplings", "method": {"name": "r²SCAN+rVV10", "program": "dft", "known_error": "In our tests on 74 crystals, 83 quadrupole couplings of various elements lay typically 10% from the measured ones, and within 25% four times in five, though small ones can be far off."}, "notes": ["The gradients are for atoms at rest. Vzz is the tensor's principal value of largest size. A coupling is the size of eQVzz/h, for the isotope's tabulated quadrupole moment Q (Stone, IAEA, INDC(NDS)-0833, 2021). A site's number counts its element's sites in the structure's order.", "The remaining notes are on the crystal's structure and ground state.", "The gap in r²SCAN+rVV10 is typically 20 to 30% too narrow, by our tests."], "structure": {"cell": {"a": 9.506, "b": 5.438, "c": 5.556}, "sites": [["Y", "4c", 0.119, 0.25, 0], ["N", "4c", 0.3471, 0.25, 0.3724], ["O", "4a", 0, 0, 0.2408], ["O", "4c", 0.452, 0.25, 0.489], ["O", "8d", 0.2851, 0.0518, 0.3019]], "relaxed_in": "r²SCAN+rVV10", "starting_structure": "a calculated one from the Alexandria database"}, "values": {"sites": {"Y": {"Vzz_1e21_V_per_m2": 5.25, "asymmetry": 0.02}, "N": {"Vzz_1e21_V_per_m2": 1.23, "asymmetry": 0.6, "Vzz_axis": "along b", "isotope": "14N", "quadrupole_coupling_size_MHz": 0.609, "highest_NQR_line_MHz": 0.548}, "O1": {"Vzz_1e21_V_per_m2": -1.0, "asymmetry": 0.27, "isotope": "17O", "quadrupole_coupling_size_MHz": 0.62, "highest_NQR_line_MHz": 0.183}, "O2": {"Vzz_1e21_V_per_m2": -22.9, "asymmetry": 0.56, "isotope": "17O", "quadrupole_coupling_size_MHz": 14.2, "highest_NQR_line_MHz": 4.04}, "O3": {"Vzz_1e21_V_per_m2": 22.7, "asymmetry": 0.6, "isotope": "17O", "quadrupole_coupling_size_MHz": 14.1, "highest_NQR_line_MHz": 3.98}}}, "ground_state": {"method": "r²SCAN+rVV10", "program": "dft", "energy_above_hull_meV_per_atom": 34, "magnetic_order": "none"}, "notes_on_the_results": {"notes": ["By Löwdin's projections, N's p orbital along the axis of Vzz holds 0.98 electrons, and the two across it 1.07 each on average. These counts move charge from anions to cations, so they compare only between sites with like neighbours, and to about 0.03 electron. In our tests an imbalance of under 0.2 electron followed the gradient poorly.", "The remaining notes are on the crystal's structure and ground state.", "The crystal lies 34 meV per atom above another structure of this formula, one from Alexandria in space group Pcca."]}, "run_times": {"this_property": ["r²SCAN+rVV10 single point with electric field gradients (12 atoms, 256 k-points): 18 s on 4 vCPUs (AMD EPYC).", "r²SCAN+rVV10 single point (12 atoms, 256 k-points): 24 s on 4 vCPUs (AMD EPYC).", "Together these used 2.8 vCPU-minutes."]}}